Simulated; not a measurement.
{"fragment": "SiH2N(C(CH3)(NCH3))(CH3)", "formula": "SiC4H11N2", "face": "Ru(10-15)", "about": "Part of a network of reactions for the thermal atomic layer deposition of Ru on itself. The slab was cut from the crystal at rev-vdW-DF2's lattice (a = 2.711, c = 4.276 Å), and is 7.2 Å thick, with its lowest 50% of atoms held. It has narrow (0001) terraces, between steps of both close-packed sorts. In rev-vdW-DF2's tests of this slab with Cl, CO and an adatom, a finer k-mesh than the energies' moved an energy of adsorption by up to 0.01 eV (0.6%), a wider cell (where the site was the same) by 0.01 eV (0.6%), and more held layers by 0.13 eV (7.0%), where the percentages are of those energies' mean size.", "method": "Plane-wave PAW DFT. rev-vdW-DF2 made the structures and vibrations, from starts that learned potentials proposed, and r²SCAN+rVV10, optB88-vdW and RPBE are single points on those structures. optB88-vdW is close kin to rev-vdW-DF2, so their agreement shows little, and RPBE has no dispersion, so it binds large fragments too weakly. A star marks what is adsorbed. Each fragment is alone in its cell on a clean face, where a film that grows is crowded and rough. Energies are electronic, with no zero-point energy unless they say so. The slab is Ru80, with its lowest 40 atoms held, in a cell of 1.35 nm² by 25 Å, with a dipole correction. Its k-mesh is 2×2 shifted for structures and 3×3 for energies, which are extrapolated from a Gaussian smearing of 0.2 eV. Each energy had a search for lower electronic states. rev-vdW-DF2's also tested for a magnet, and the other methods have spin only where it found one. Free molecules and solids were relaxed in rev-vdW-DF2 too, in cells and meshes of their own, and each method has one cutoff for them and the slab. Atoms count as bonded within 1.22 times the sum of their covalent radii plus 0.1 Å, and hollows of different stacking aren't told apart. Wavenumbers are with the slab held still, so by the reduced mass the stretch of a bond to one of its atoms is too low, by up to about half where that atom is much the lighter.", "search": "The learned potential PET-MAD relaxed 112 starts, which were made by docking it at random sites. It then tried 96 changes to the lowest. Another learned potential relaxed 144 more starts. DFT relaxed 6 of the proposed structures.", "known_errors": ["Against 9 binding energies of H, O and small molecules on Ru, Rh and Ir, derived from measurements, the mean absolute error was 0.33 eV (29% of the mean size) in rev-vdW-DF2, 0.49 (43%) in r²SCAN+rVV10, 0.33 (29%) in optB88-vdW and 0.29 (25%) in RPBE. In rev-vdW-DF2, all of them were too strong. RPBE's error is mostly that of NH₃ and two alkanes, which it binds too weakly or not at all. In rev-vdW-DF2, 7 differences between them of over 0.2 eV (0.61 on average) were 25% off, and 100% had the right sign. So rev-vdW-DF2 missed our pass mark (0.2 eV and 25%, with differences under 50% off and 85% right in sign). Trends between faces are barely tested. No measured case had a halogen, a precursor or a large ligand, or was on Mo or a compound.", "A random 75 early fragments were searched again, about three times as hard and from another seed. In rev-vdW-DF2 that found a state over 0.1 eV lower (3% of a mean formation energy) in 6 of them, by at most 0.8 eV. The larger ones among them had had about 50 to 65 starts on PET-MAD, where later ones have 112."], "first_starts_that_became_something_else_on_PET-MAD": {"SiHN(C(CH3)(NCH3))(CH3)* + H*": 30, "SiN(C(CH3)(NCH3))(CH3)* + 2 H*": 12, "cyclo[C(CH3)(NCH3)N(CH3)SiH2]*": 5, "Me-amd* + SiH* + H*": 3, "others": 4}, "formation_energy_eV": {"reaction": "4 CH4(g) + 2 NH3(g) + SiH4(g) → SiH2N(C(CH3)(NCH3))(CH3)* + 7.5 H2(g)", "rev-vdW-DF2": -0.07, "r²SCAN+rVV10": 0.06, "optB88-vdW": 0.13, "RPBE": 2.97, "range": "3.04 eV, 376% of their mean size (0.20 eV without RPBE)", "signs": "differ"}, "in_rev-vdW-DF2": {"bonded": "N to 2 Ru; C to 1 Ru; N to 1 Ru; Si to 5 Ru; H to 1 Ru (×2)", "bonds_to_the_slab_Å": {"N5–Ru(s)": [2.11, 2.13], "C6–Ru(s)": [2.12], "N11–Ru(s)": [2.25], "Si16–Ru(s)": [2.37, 2.5, 2.6, 2.62, 2.72], "H17–Ru(s)": [1.91], "H18–Ru(s)": [1.73]}, "own_bonds_Å": {"C1–N5": 1.47, "N5–C6": 1.41, "C6–C7": 1.51, "C6–N11": 1.48, "N11–C12": 1.48, "N11–Si16": 1.85, "Si16–H17": 1.66, "Si16–H18": 1.75}, "bader_charge_e": -0.28, "bader_charges_e": {"C1": 0.32, "N5": -1.02, "C6": 0.53, "C7": 0.03, "N11": -1.29, "C12": 0.28, "Si16": 1.65}, "work_function_eV": {"clean": 4.87, "with_it": 4.18}, "d_band_centre_of_the_bonded_atoms_when_clean_eV": -1.44, "largest_move_of_a_slab_atom_Å": 0.11, "wavenumbers_cm-1": "101 112 120 142 157 173 205 207 221 243 290 296 320 351 404 433 474 508 571 625 653 726 755 880 912 984 1014 1035 1073 1086 1096 1132 1156 1238 1351 1368 1378 1391 1413 1419 1425 1427 1429 1444 1602 2905 2914 2917 2985 2988 2995 3020 3024 3028", "poses_and_their_eV_above_it_on_the_structures_mesh": [["N to 2 Ru; C to 1 Ru; N to 1 Ru; Si to 5 Ru; H to 1 Ru (×2)", 0.0], ["N to 1 Ru; Si to 5 Ru; H to 1 Ru (×2)", 0.14], ["N to 1 Ru (×2); Si to 5 Ru; H to 1 Ru (×2)", 0.19]], "structure_Å": "C1 0.00 0.00 2.57; H2 -0.45 0.95 2.87; H3 -0.79 -0.64 2.16; H4 0.44 -0.49 3.46; N5 1.03 0.18 1.54; C6 2.03 1.17 1.68; C7 1.98 2.13 2.84; H8 2.24 1.63 3.79; H9 0.98 2.59 2.95; H10 2.69 2.95 2.67; N11 3.38 0.69 1.35; C12 3.80 -0.43 2.22; H13 3.96 -0.08 3.25; H14 4.73 -0.87 1.84; H15 3.02 -1.21 2.20; Si16 4.66 1.82 0.63; H17 5.17 3.21 1.38; H18 5.84 0.84 1.46; Ru(s) 0.89 1.55 -0.08; Ru(s) 1.10 -1.14 -0.10; Ru(s) 3.11 0.37 -0.86; Ru(s) 5.21 2.01 -1.66; Ru(s) 2.82 3.16 -0.87; Ru(s) 6.89 0.81 0.09; Ru(s) 6.54 3.57 0.09"}, "doubts": ["Some of these results are doubtful; see the notes after them."], "notes_on_the_results": {"doubts": ["In DFT 3 of its 6 starts didn't stay whole, and the lowest of those became SiN(C(CH3)(NCH3))(CH3)* + 2 H*, so this minimum may be a high and short-lived one, whose energy is no guide to how strongly the face binds it."]}, "run_times": ["a search for a fragment's poses with the learned potential PET-MAD (98 atoms): 1,216 s on 16 vCPUs (AMD EPYC).", "relaxations with a learned potential, and not DFT (98 atoms): 12 s on one shared H100.", "rev-vdW-DF2 relaxation of a slab, 7 runs (80 to 98 atoms): 45 to 1,151 s each on 16 vCPUs (AMD EPYC, Intel Xeon).", "rev-vdW-DF2 single point on a slab, with a search for lower electronic states, 3 runs (80 to 98 atoms): 31 to 427 s each on 16 vCPUs (AMD EPYC).", "r²SCAN+rVV10 single point on a slab, with a search for lower electronic states, 2 runs (80 to 98 atoms): 170 to 463 s each on 16 vCPUs (AMD EPYC, Intel Xeon).", "optB88-vdW single point on a slab, with a search for lower electronic states, 2 runs (80 to 98 atoms): 45 to 75 s each on 16 vCPUs (AMD EPYC).", "RPBE single point on a slab, with a search for lower electronic states, 2 runs (80 to 98 atoms): 39 to 67 s each on 16 vCPUs (AMD EPYC).", "rev-vdW-DF2 force constants of an adsorbate by finite differences in the DFT code, 3 runs (98 atoms): 1,141 to 4,163 s each on 16 vCPUs (Intel Xeon)."]}